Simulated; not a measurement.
{"formula": "NiTiO3", "space_group": "R-3", "property": "surface energy and band edges", "of": {"face": "(1 0 -1 4)", "termination": "O, with 2 O at 0.75 Å beneath it as cut"}, "method": {"name": "r²SCAN+U (U = 2.4 eV on Ni and 1.4 eV on Ti) on a slab, with HSE06 for the band edges that are marked so", "program": "dft", "known_error": "Magnets with a gap are untested, and on ten faces of other crystals ionisation energies were on average 0.8 eV too low in r²SCAN and 0.4 eV off in HSE06, and up to 1.7 and 1.1 too low. No slab in those tests had a U."}, "notes": ["The slab was started in the crystal's magnetic order, and no other was tried at the face.", "The band edges are the crystal's own, and leave out the face's states in the gap.", "The moments are sizes, for each element's outermost atoms, however deep those lie. Each is within a sphere whose radius is about 0.4 of its atom's shortest bond, so a change in that bond at the face changes the value by that alone.", "The cut parts a slightly buckled plane of atoms, and a face that ends in the whole plane can have very different values.", "The cut breaks 16.0 Ni–O (2.05 to 2.11 Å) and 5.3 Ti–O (2.10 Å) bonds per nm², for the two new faces together.", "With a U, the d or f electrons at a face may have several states, and no other was sought.", "The slab is bare and stoichiometric. A learned potential (PET-OMat) chose its cut and starting positions, from which r²SCAN+U relaxed it, with its middle held. A reconstruction may have been missed.", "The remaining notes are on the crystal's structure and ground state.", "In our tests on oxides of divalent Mn or Ni, the gap in r²SCAN with a U was mostly too narrow, by up to 1.8 eV.", "r²SCAN+U can choose the wrong magnetic order, or give one to a crystal that really has none."], "values": {"surface_energy_J_per_m2": 1.12, "ionisation_energy_eV": 7.16, "electron_affinity_eV": 3.89, "ionisation_energy_hse06_eV": 7.83, "electron_affinity_hse06_eV": 3.54, "gap_at_face_eV": 2.93, "filled_surface_states_above_valence_top_eV": 0.17, "empty_surface_states_below_conduction_bottom_eV": 0.17, "tensile_surface_stress_averaged_over_directions_N_per_m": 1.7, "outer_atoms_move_out_from_slab_middle_A": {"O": -0.08}, "moment_within_spheres_of_topmost_atoms_μB": {"Ni": 1.65}, "their_moment_within_spheres_in_the_crystal_μB": {"Ni": 1.69}}, "structure": {"cell": {"a": 5.042, "c": 13.797}, "sites": [["Ni", "6c", 0, 0, 0.1496], ["Ti", "6c", 0, 0, 0.356], ["O", "18f", 0.0157, 0.7015, 0.2533]], "relaxed_in": "r²SCAN+U (U = 2.4 eV on Ni and 1.4 eV on Ti)", "starting_structure": "a measured one from the Crystallography Open Database", "slab": {"atoms": 120, "thickness_A": 16.2, "surface_cell": {"a": 5.04, "b": 14.84, "gamma": 90.0}}}, "ground_state": {"method": "r²SCAN+U", "program": "dft", "energy_above_hull_meV_per_atom": 0, "magnetic_order": "antiferromagnetic"}, "run_times": {"this_property": ["The learned potential PET-OMat, first guess at the structure, which DFT may not use (20 atoms): 8 s on 4 vCPUs (Intel Xeon).", "The learned potential PET-OMat, screening and relaxations of candidate slabs, 4 runs: from 58 s (at most 96 atoms, 1 face) to 7.0 min (at most 200 atoms, 8 faces) on 16 vCPUs, summing to 12 min.", "r²SCAN+U relaxation in a fixed cell, 5 runs (spin-polarised, cell with vacuum): from 2.4 min (60 atoms, 16 k-points, 2 steps) to 12 min (100 atoms, 8 k-points, 4 steps) on 16 vCPUs, summing to 35 min.", "r²SCAN+U relaxation in a fixed cell (120 atoms, 8 k-points, spin-polarised, cell with vacuum, 5 steps): 34 min on 32 vCPUs (AMD EPYC).", "r²SCAN+U single point, 8 runs (spin-polarised): from 33 s (40 atoms, 16 k-points, cell with vacuum) to 5.3 min (100 atoms, 8 k-points, cell with vacuum) on 16 vCPUs (AMD EPYC), summing to 16 min.", "r²SCAN+U single point (120 atoms, 8 k-points, spin-polarised, cell with vacuum): 5.1 min on 32 vCPUs (AMD EPYC).", "r²SCAN+U single point, 3 runs (spin-polarised): from 57 s (20 atoms, 48 k-points) to 2.8 min (40 atoms, 9 k-points, cell with vacuum) on 4 vCPUs (Intel Xeon), summing to 5.0 min.", "r²SCAN+U single point with band energies, 2 runs (8 k-points, bands at 22 k-points, spin-polarised, cell with vacuum): 11 min (100 atoms) and 23 min (120 atoms) on 32 vCPUs (Intel Xeon).", "r²SCAN+U single point with band energies (20 atoms, 32 k-points, bands at 1 k-point, spin-polarised): 30 s on 4 vCPUs (Intel Xeon).", "r²SCAN+U single point with band energies (60 atoms, 16 k-points, bands at 14 k-points, spin-polarised, cell with vacuum): 71 s on 16 vCPUs (AMD EPYC).", "HSE06 single point with band energies (20 atoms, 32 k-points, bands at 3 k-points, spin-polarised): 2.6 min on 16 vCPUs (Intel Xeon).", "HSE06 single point (80 atoms, 3 k-points, spin-polarised, cell with vacuum): 17 min on 32 vCPUs (AMD EPYC).", "HSE06 single point, 2 runs (spin-polarised, cell with vacuum): 13 min (40 atoms, 9 k-points) and 37 min (60 atoms, 6 k-points) on 16 vCPUs (AMD EPYC).", "Together these used 79 vCPU-hours.", "These runs were for 3 cuts of its faces together."]}}